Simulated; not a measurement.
{"formula": "Na2Se", "space_group": "Fm-3m", "property": "relaxed structure and ground state", "method": {"name": "PBEsol", "program": "VASP 6.6.1", "in_general": "The crystal is relaxed with density functional theory in VASP, a plane-wave PAW code, using PBEsol, a GGA functional, with spin. DFT starts from a learned potential's guess (PET-MAD or PET-OMat) where that lies near the starting structure, and from the starting structure too where the guess goes far. A few collinear magnetic orders are tried wherever a moment survives, and the relaxation keeps the starting symmetry unless such an order lowers it. All this is at 0 K, for perfectly ordered crystals, without zero-point energy, spin–orbit coupling, a Hubbard U or long-range dispersion forces. VASP gives the energies, forces and stresses, and our own optimiser moves the atoms and the cell, with the stress corrected for the finite cutoff."}, "values": {"volume_Å3_per_atom": 25.96, "density_g_per_cm3": 2.66, "formation_energy_eV_per_atom": -1.042, "band_gap_eV": 1.98, "least_direct_gap_eV": 1.98, "magnetic_order": "none"}, "structure": {"cell": {"a": 6.779}, "sites": [["Na", "8c", 0.25, 0.25, 0.25], ["Se", "4a", 0, 0, 0]], "relaxed_in": "PBEsol", "starting_structure": "a measured one from the Crystallography Open Database", "before_relaxation": {"space_group": "Fm-3m", "cell": {"a": 6.809}, "sites": [["Na", "8c", 0.25, 0.25, 0.25], ["Se", "4a", 0, 0, 0]]}}, "measured": ["Measured at an unlisted temperature: a = 6.809 Å (Zintl et al., Zeitschrift für Elektrochemie und angewandte physikalische Chemie 40, 588, 1934; COD 1011378). Cells that old were often given in kX units, and so may be 0.2% too short. The relaxed volume is 1.3% smaller."], "notes_on_the_results": {"notes": ["Relaxed Na₂Se: space group Fm-3m, 3 atoms in the primitive cell, 25.96 Å³ per atom, 2.66 g/cm³", "Neighbours: Na has 4 Se at 2.94 Å [NaSe₄ tetrahedron]. Se has 8 Na at 2.94 Å [SeNa₈ cube]. The shortest Na–Na distance is 3.39 Å.", "Formation energy: −1.042 eV per atom, from bcc Na (space group Im-3m) and trigonal Se (space group P3_121).", "Magnetism: no moments survive from a start with parallel spins.", "Band gap (PBEsol): 1.98 eV, direct, at Γ."]}, "run_times": {"this_calculation": ["VASP, PBEsol single point, 2 runs (3 atoms): 7 s (4×4×4 k-mesh, spin-polarised, light settings) and 8 s (7×7×7 k-mesh) on 16 vCPUs.", "The learned potential PET-OMat, finite-difference Hessian to precondition DFT's relaxation (3 atoms): 7 s on 4 vCPUs (AMD EPYC).", "VASP, PBEsol relaxation (3 atoms, 4×4×4 k-mesh, 3 steps): 10 s on 16 vCPUs (Intel Xeon).", "VASP, PBEsol single point with band energies (3 atoms, 5×5×5 k-mesh, bands at 56 k-points): 10 s on 16 vCPUs (AMD EPYC).", "Together these used 9.8 vCPU-minutes."]}}